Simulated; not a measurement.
{"step": "Ge–H → bare Ge + H in a nearby bond", "site": "a dangling bond on Ge, backed by three Ge", "place": "1.5 Å into the Ge from interface 2, Ge(001) under GeO₂", "stack": "GeO₂ on Ge(001)", "series": ["H that leaves one passivated site, to end in a nearby bond (at H101, a dangling bond on Ge, backed by three Ge) in a stack of GeO₂ on Ge(001), by the charge", "the step X–H → bare X + H in a nearby bond (X is the site's own atom), at the dangling bonds in a stack of GeO₂ on Ge(001)"], "model": "The clean cell has 193 atoms and is 11.4 × 11.4 Å in the plane. It repeats 18 Å of Ge and 11 Å of amorphous GeO₂, with no vacuum. In the plane the Ge has r²SCAN's lattice constant (a = 5.677 Å). The film is one small, fully bonded network of about 3.6 g/cm³, which stands in for the glass. The channel's atoms with one, two and three bonds to O number 4, 4 and 0 at interface 1, and 1, 4 and 3 at interface 2. The cell is one of 48 networks that were annealed by switching bonds under a model of springs, with six H atoms on chosen sorts of site. The learned potential PET-MAD relaxed the lowest, and r²SCAN chose among eight for a low energy, a clean gap, a small field in the channel and a usual density. The cell was aged until 47 anneals and pushes with PET-MAD proposed nothing that r²SCAN put 0.01 eV lower. r²SCAN then relaxed its atoms and its period. A real interface has many local structures, and this is only one.", "method": "Plane-wave PAW DFT in our DFT code, with waves that fade out about a cutoff of 510 eV and end at 561, the one k-point (¼, ¼, ¼) and 0.01 eV of Gaussian smearing. A model of springs sketched routes for this step, with its possible partners and the sides from which they meet. A learned potential followed those, and proposed 4 routes. The meta-GGA r²SCAN took a single point at each one's top, and relaxed the ends of each, with all atoms free in a fixed lattice. It ran a climbing-image nudged elastic band of five inner images on 3 of them, and the one with about the lowest top is given, with a preference for the named bonds and for low ends. The screened hybrid HSE06 then relaxed that route's ends and band again. The values in the double range-separated hybrid HISS are single points on HSE06's structures. The values in the GGA RPBE are single points on r²SCAN's structures. The periodic images of each stage's fitted dipole are removed by this study's own model of layered dielectrics. Every functional's start, top and end were solved with a search for lower electronic states. This is one step at one site of one model, and another mechanism can be lower. The energies have no vibrations, tunnelling or temperature.", "known_errors": "Against 10 measured activation energies of H₂'s reaction with dangling bonds and of the H's loss, with zero-point terms, HSE06 was 0.35 eV off on average (16% of their size). That missed our marks, but beat predicting no change between like cases. The others' mean misses were: HISS 0.36 eV (17%), r²SCAN 0.39 eV (18%). At the Si and Ge of a channel, its barriers counted from H₂ in the gas were on average 0.33 eV too low (21%), and its energies to free an H atom 0.48 eV too high (18%). Some of the measured barriers count from H₂ dissolved in the oxide, which could move that first error by 0.1 eV (6%) either way. Those are all in Si, SiGe, SiC or SiO₂, and no other material's, passivant's or step's energy was checked. In 162 cases drawn at random, a wider search from another seed found a top over 0.1 eV lower in r²SCAN for 11, by up to 1.05 eV (65% of its barrier). In 124 cases, VASP's r²SCAN barrier on the same structures differed by 0.01 eV on average (0.9%).", "conventions": "The reaction energy is the end's less the start's. Each is this route's own local minimum, with the reactants or the products side by side, and their lowest form can lie well under it. Atoms keep their numbers in the clean stack, but for added ones and the site's own H, which follow those, and z runs across the layers. Each near atom is given in one periodic image, so a bond may cross the cell's edge. An IAO charge is an atom's charge in our DFT code's intrinsic atomic orbitals.", "bonds_in_HSE06": {"broken": ["Ge1–Ge9", "Ge6–H194"], "formed": ["Ge1–H194", "Ge9–H194"]}, "barrier_eV": {"HSE06": 2.03, "HISS": 2.3, "r²SCAN": 1.95, "RPBE": 1.69}, "reverse_barrier_eV": {"HSE06": 0.64, "HISS": 0.74, "r²SCAN": 0.64, "RPBE": 0.5}, "reaction_energy_eV": {"HSE06": 1.39, "HISS": 1.57, "r²SCAN": 1.31, "RPBE": 1.18}, "agreement_of_the_functionals": {"spread_of_the_barrier": "0.61 eV, or 30% of HSE06's barrier", "all_give_the_reaction_energy_one_sign": true}, "paths": {"HSE06": {"distance_along_it_angstrom": [0.0, 1.05, 2.13, 3.28, 4.4, 5.22, 5.98], "uncorrected_energy_eV": [0.0, 0.63, 1.43, 1.25, 2.03, 1.52, 1.39], "lengths_angstrom": {"Ge1–Ge9": [2.48, 2.5, 2.47, 2.47, 2.69, 3.15, 3.32], "Ge1–H194": [4.37, 3.38, 2.97, 3.1, 2.12, 1.69, 1.67], "Ge6–H194": [1.53, 1.53, 1.65, 1.78, 2.41, 3.02, 3.38], "Ge9–H194": [3.21, 2.52, 1.77, 1.65, 1.58, 1.67, 1.7]}}, "r²SCAN": {"distance_along_it_angstrom": [0.0, 1.08, 2.14, 2.94, 3.47, 4.4, 5.88], "uncorrected_energy_eV": [0.0, 0.59, 1.36, 1.24, 1.25, 1.95, 1.31], "lengths_angstrom": {"Ge1–Ge9": [2.48, 2.5, 2.48, 2.47, 2.47, 2.69, 3.33], "Ge1–H194": [4.38, 3.42, 3.03, 3.01, 2.95, 2.15, 1.67], "Ge6–H194": [1.53, 1.52, 1.64, 1.72, 1.77, 2.42, 3.37], "Ge9–H194": [3.22, 2.55, 1.8, 1.67, 1.66, 1.58, 1.69]}}}, "hydrogen's_vibrations_in_r²SCAN": {"moving_atoms_with_all_others_held": ["H194"], "harmonic_modes_per_cm": {"start": [548, 585, 2105], "top": ["471i", 454, 1842], "end": [555, 643, 1721]}, "zero_point_energy_to_add_eV": {"barrier": {"H": -0.058, "D": -0.041}, "reverse_barrier": {"H": -0.039, "D": -0.027}, "reaction_energy": {"H": -0.02, "D": -0.014}}}, "rates": {"about": "Estimates as (kT/h) exp(−barrier/kT), with any zero-point term above, and with no entropy or tunnelling. They are for atoms that already lie as at that end, so the supply of a reactant isn't in them. A barrier under 0.15 eV has none, nor has a path with no top between its ends, or an end that is held or that lies over a dip. The isotope ratio is from the harmonic partition functions of the modes above. An error of 0.1 eV is a factor of 18 at 125 °C, and of 6 at 400 °C.", "forward at 125 °C": {"log10_per_second": {"HSE06": -12.0, "HISS": -15.5, "r²SCAN": -11.0, "RPBE": -7.7}, "spread_in_decades": 7.8, "rate_over_that_with_D_for_every_moving_H": 1.8}, "forward at 400 °C": {"log10_per_second": {"HSE06": -1.6, "HISS": -3.6, "r²SCAN": -1.0, "RPBE": 0.9}, "spread_in_decades": 4.5, "rate_over_that_with_D_for_every_moving_H": 1.6}, "reverse at 125 °C": {"log10_per_second": {"HSE06": 5.3, "HISS": 4.0, "r²SCAN": 5.3, "RPBE": 7.1}, "spread_in_decades": 3.1, "rate_over_that_with_D_for_every_moving_H": 1.5}, "reverse at 400 °C": {"log10_per_second": {"HSE06": 8.6, "HISS": 7.9, "r²SCAN": 8.6, "RPBE": 9.7}, "spread_in_decades": 1.8, "rate_over_that_with_D_for_every_moving_H": 1.4}}, "electrons_in_HSE06": {"gap of Ge, eV": 0.67, "start": {"iao_charges": {"H194": -0.04, "Ge6": -0.02, "Ge1": 0.93, "Ge9": -0.04}}, "top": {"iao_charges": {"H194": 0.07, "Ge6": -0.12, "Ge1": 0.96, "Ge9": -0.04}, "localised orbitals over the valence edge of Ge": [{"eV": 0.93, "spin": "both", "filling": 0.0, "largest_shares": {"Ge1": 0.1, "Ge6": 0.09, "Ge10": 0.08, "H194": 0.06}}]}, "end": {"iao_charges": {"H194": -0.14, "Ge6": -0.18, "Ge1": 1.09, "Ge9": 0.17}}}, "ends_in_HSE06": {"start": [{"atom": "H194", "bonds_angstrom": {"Ge6": 1.529}}, {"atom": "Ge6", "bonds_angstrom": {"H194": 1.529, "Ge16": 2.417, "Ge100": 2.418, "Ge9": 2.432}, "bond_angles_degrees": [103.3, 106.3, 107.8, 108.4, 110.9, 118.9]}, {"atom": "Ge1", "bonds_angstrom": {"O179": 1.755, "O161": 1.779, "Ge10": 2.47, "Ge9": 2.475}, "bond_angles_degrees": [101.0, 110.0, 110.1, 111.7, 111.8, 111.9]}, {"atom": "Ge9", "bonds_angstrom": {"Ge6": 2.432, "Ge17": 2.457, "Ge22": 2.474, "Ge1": 2.475}, "bond_angles_degrees": [99.6, 102.2, 110.2, 111.7, 115.2, 116.5]}], "end": [{"atom": "H194", "bonds_angstrom": {"Ge1": 1.667, "Ge9": 1.699}, "bond_angles_degrees": [162.0]}, {"atom": "Ge6", "bonds_angstrom": {"Ge9": 2.462, "Ge100": 2.48, "Ge16": 2.485}, "bond_angles_degrees": [87.3, 97.0, 103.9]}, {"atom": "Ge1", "bonds_angstrom": {"H194": 1.667, "O179": 1.734, "O161": 1.741, "Ge10": 2.445}, "bond_angles_degrees": [95.0, 104.4, 104.4, 105.9, 118.0, 124.4]}, {"atom": "Ge9", "bonds_angstrom": {"H194": 1.699, "Ge6": 2.462, "Ge17": 2.466, "Ge22": 2.471}, "bond_angles_degrees": [95.0, 97.2, 101.5, 107.2, 112.4, 136.0]}]}, "near_atoms_in_HSE06_angstrom": {"start": {"H194": [-0.41, 2.8, -0.25], "Ge9": [-0.04, 0.11, 1.49], "Ge1": [1.76, -0.98, 0.18], "Ge6": [-1.38, 1.73, 0.26], "O179": [1.1, -1.6, -1.33], "O161": [2.94, 0.2, -0.42], "Ge100": [-2.69, 0.97, -1.62], "Ge22": [-1.5, -1.37, 2.82], "O149": [-1.67, 0.76, -3.04], "O160": [-3.42, -0.6, -1.29], "Ge17": [1.34, 1.56, 2.93], "O168": [0.15, 2.87, -2.64], "Ge120": [1.97, -2.09, -2.76], "Ge10": [2.83, -2.81, 1.44], "Ge2": [4.06, 1.4, 0.25], "Ge12": [2.73, 3.0, 1.48], "Ge16": [-2.83, 2.96, 1.75], "Ge116": [-0.82, 2.06, -3.86], "O176": [-3.94, 2.08, -2.16], "Ge128": [1.05, 4.37, -2.42], "Ge3": [1.81, 4.8, 0.02], "O171": [3.51, -2.83, -2.39], "Ge30": [-2.86, 0.05, 4.33], "Ge18": [4.27, -1.38, 2.89], "Ge24": [-1.35, 4.41, 3.0], "Ge11": [-0.02, -5.6, 1.39], "O154": [5.59, -2.08, -0.7], "Ge7": [-4.11, 4.48, 0.39]}, "top, those over 0.1 Å from the start": {"H194": [0.0, 0.0, 0.0], "Ge9": [-0.15, 0.19, 1.57], "Ge1": [1.84, -1.04, 0.23], "Ge6": [-1.02, 2.18, 0.06], "O179": [1.18, -1.7, -1.25], "Ge100": [-2.6, 1.06, -1.53], "O160": [-3.32, -0.54, -1.2], "Ge10": [2.86, -2.85, 1.54], "Ge16": [-2.78, 2.9, 1.66]}, "end, those over 0.1 Å from the start": {"H194": [0.71, -0.62, 0.8], "Ge9": [-0.41, 0.39, 1.59], "Ge1": [2.08, -1.18, 0.04], "Ge6": [-1.05, 2.16, -0.01], "O179": [1.26, -1.68, -1.41], "Ge100": [-2.64, 1.02, -1.54], "O160": [-3.35, -0.58, -1.22], "Ge120": [2.04, -2.18, -2.89], "Ge10": [2.94, -2.91, 1.53], "Ge16": [-2.72, 2.9, 1.67], "O171": [3.58, -2.9, -2.49]}}, "other_routes_in_r²SCAN": ["Its top lies 0.08 eV over the given one's.", "Its top lies 0.16 eV over the given one's."], "run_times": ["r²SCAN relaxation in our DFT code (193 atoms): 119 s on 16 vCPUs (AMD EPYC).", "r²SCAN single point with a search for lower states in our DFT code, 4 runs (193 atoms): 159 to 671 s each on 16 vCPUs (AMD EPYC, Intel Xeon).", "sketches of the reaction's routes from a model of springs: 3 s on 2 vCPUs (Intel Xeon).", "searches for saddles and their ends with a learned potential, and not DFT (193 atoms): 25 s on one shared H100.", "r²SCAN single point in our DFT code, 4 runs (193 atoms): 53 to 142 s each on 16 vCPUs (AMD EPYC, Intel Xeon).", "r²SCAN relaxation of a reaction's end in our DFT code, 8 runs (193 atoms): 170 to 340 s each on 16 vCPUs (AMD EPYC 9755, Intel Xeon, Intel Xeon 6975P-C, Intel Xeon Platinum 8488C).", "r²SCAN elastic band in our DFT code, 3 runs (193 atoms): 773 to 1,109 s each on 32 vCPUs (AMD EPYC 9755, Intel Xeon).", "HSE06 relaxation in our DFT code (193 atoms): 317 s on 32 vCPUs (AMD EPYC).", "HSE06 single point with a search for lower states in our DFT code (193 atoms): 48 s on one H200.", "HSE06 relaxation of a reaction's end in our DFT code, 2 runs (193 atoms): 274 to 412 s each on 32 vCPUs (AMD EPYC, Intel Xeon).", "HSE06 elastic band in our DFT code (193 atoms): 4,241 s on 32 vCPUs (Intel Xeon).", "HSE06 single point with a search for lower states in our DFT code, 3 runs (193 atoms): 42 to 44 s each on one H100.", "HISS single point with a search for lower states in our DFT code, 3 runs (193 atoms): 57 s each on one H100.", "HISS single point with a search for lower states in our DFT code (193 atoms): 60 s on one H200.", "RPBE single point with a search for lower states in our DFT code, 4 runs (193 atoms): 150 to 238 s each on 16 vCPUs (AMD EPYC, Intel Xeon).", "r²SCAN displacements of hydrogen in our DFT code, 3 runs (193 atoms): 531 to 761 s each on 16 vCPUs (AMD EPYC 9755, Intel Xeon)."]}